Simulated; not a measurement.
{"formula": "Zr", "space_group": "Ibam", "property": "optical response and colour of a metal", "method": {"name": "r²SCAN", "program": "dft", "known_error": "In our tests on 21 metals, its reflectance near 633 nm missed the measured one by 4 percentage points in the median, but by 19 to 28 in copper, TiN and AuAl₂, and in an earlier test by 38 in VN."}, "notes": ["The spectrum is that of independent particles, without local fields or spin–orbit coupling. The free electrons' damping isn't calculated, but taken as 0.1 eV. The transitions between bands are smeared by 0.1 eV, and their lifetimes, which would smooth peaks and dips, are left out.", "A reflectance is a flat surface's at normal incidence, and the colour is that of its mirror reflection in daylight. They and ε are means over polarisations. The film is free-standing and has that mean ε, and the sunlight is AM1.5G. The sphere is far smaller than the wavelength, and a value for a range is a mean over photon energy.", "The lowest plasmon is taken as the first energy at which ε₁ rises through zero with an ε₂ under 2, or under 5 if that zero is sharp. The strongest peak of energy loss can lie far higher. Over 8 eV ε₁ often grazes zero, so the plasmon can be many eV wide, and another zero could have counted. Its energy hasn't been tested against measurement."], "caution": "The crystal's structure or ground state is in some doubt; see the notes after the results.", "values": {"unscreened_plasma_energy_of_free_electrons_eV": 3.11, "least_unscreened_plasma_energy_over_polarisations_eV": 2.6, "polarisation_of_plasmon_and_onset": "along b", "lowest_plasmon_eV": 9.97, "interband_onset_eV": null, "reflectance_percent": {"450 nm": 58, "550 nm": 61, "633 nm": 61, "650 nm": 62}, "permittivity_at_633_nm": {"ε1": -2.7, "ε2": 30}, "interband_ε2": {"0.5 eV": 67, "0.75 eV": 49, "1 eV": 40, "1.25 eV": 36, "1.5 eV": 35, "2 eV": 29, "3 eV": 18, "5 eV": 6.7}, "plasmonic_quality_−ε1/ε2_at_633_nm": 0.09, "colour_CIELAB": {"L*": 82, "a*": 0, "b*": 2, "C*": 2}, "sunlight_absorbed_by_an_opaque_piece_percent": 39, "daylight_through_a_10_nm_film_percent": 16, "width_of_hyperbolic_range_eV": 0.0, "absorption_of_a_small_sphere_in_water_um2_per_um3": {"400 to 700 nm": 12, "700 to 1350 nm": 3.8}, "mean_interband_ε2_from_800_to_2500_nm": 44}, "structure": {"cell": {"a": 5.459, "b": 8.304, "c": 6.211}, "sites": [["Zr", "4a", 0, 0, 0.25], ["Zr", "8j", 0.0813, 0.3226, 0]], "relaxed_in": "r²SCAN", "starting_structure": "a calculated one from the Materials Project"}, "ground_state": {"method": "r²SCAN", "program": "dft", "energy_above_hull_meV_per_atom": 20, "magnetic_order": "none"}, "notes_on_the_results": {"notes": ["The free electrons' plasma energy is 3.11 eV (2.6 along a, 3.5 along b and 3.2 along c). The plasmon is given for light polarised along b, where the crystal conducts best. That polarisation's ε₁ first rises through zero at 0.71 eV, but with an ε₂ of 51 that is too damped to count as a plasmon. The lowest zero that is sharp, or has little loss, is the plasmon at 9.97 eV.", "For light polarised along b, the ε₂ of the transitions between bands is already over 1 at 0.3 eV, the lowest energy that is looked at, so no onset is given. A clear window, in which it stays under 1 just above the plasmon, is looked for only where the plasmon lies under 5 eV.", "At 633 nm, depending on the polarisation, it reflects 62% along a, 65% along b and 58% along c, a contrast of 7 points.", "The absorption of a small sphere of it in water has no strong, clear peak between 0.5 and 5 eV, but rises to 76 μm² per μm³ by 5 eV. The sphere's plasmon needs ε₁ near −3.5 and a small ε₂.", "From 0.41 eV to 1.08 eV, ε₁ is negative for one polarisation and positive for another, and that is the widest of several such stretches. But to count as hyperbolic it has to be larger in size than ε₂ in both, and no such range is 0.05 eV wide. Within that stretch it comes nearest at 0.56 eV, where ε is 18 + 63i along a, −20 + 62i along b and −8.4 + 81i along c.", "The remaining notes are on the crystal's structure and ground state.", "Started from a learned potential's guess instead, DFT relaxes the crystal into another form, with space group P6/mmm and 23.13 Å³ per atom, which is 20 meV per atom lower, and which the energy above the hull doesn't count.", "Another structure of this formula, a measured one (COD 9008523) in space group P6_3/mmc, lies 7 meV per atom below the crystal."]}, "run_times": {"this_property": ["r²SCAN single point with independent-particle optics (6 atoms, 8×8×8 k-mesh, 70 empty bands): 11 min on 4 vCPUs (AMD EPYC)."]}}